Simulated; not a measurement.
{"formula": "Sr2Cu3GaSn4", "space_group": "P-4m2", "property": "electric field gradients and quadrupole couplings", "method": {"name": "r²SCAN", "program": "dft", "known_error": "In our tests on 74 crystals, 83 quadrupole couplings of various elements lay typically 10% from the measured ones, and within 25% four times in five, though small ones can be far off."}, "notes": ["The gradients are for atoms at rest. Vzz is the tensor's principal value of largest size. A coupling is the size of eQVzz/h, for the isotope's tabulated quadrupole moment Q (Stone, IAEA, INDC(NDS)-0833, 2021). A site's number counts its element's sites in the structure's order.", "Spin–orbit coupling is left out, which can move the gradients at and beside Sn. In our tests it moved some heavy elements' by next to nothing, and Bi's in Bi₂Se₃ by over half."], "caution": "Some of these results are doubtful; see the notes after them.", "structure": {"cell": {"a": 4.506, "c": 11.193}, "sites": [["Sr", "2g", 0, 0.5, 0.249], ["Cu", "1a", 0, 0, 0], ["Cu", "2g", 0, 0.5, 0.6322], ["Ga", "1b", 0.5, 0.5, 0], ["Sn", "1c", 0.5, 0.5, 0.5], ["Sn", "1d", 0, 0, 0.5], ["Sn", "2g", 0, 0.5, 0.8627]], "relaxed_in": "r²SCAN", "starting_structure": "a calculated one from the Alexandria database"}, "values": {"sites": {"Sr": {"Vzz_1e21_V_per_m2": 2.51, "asymmetry": 0.74, "isotope": "87Sr", "quadrupole_coupling_size_MHz": 18.5, "highest_NQR_line_MHz": 2.94}, "Cu1": {"Vzz_1e21_V_per_m2": -2.32, "asymmetry": 0.0, "Vzz_axis": "along c", "isotope": "63Cu", "quadrupole_coupling_size_MHz": 12.4, "highest_NQR_line_MHz": 6.18}, "Cu2": {"Vzz_1e21_V_per_m2": -1.83, "asymmetry": 0.2, "Vzz_axis": "along c (towards a neighbouring Sn)", "isotope": "63Cu", "quadrupole_coupling_size_MHz": 9.74, "highest_NQR_line_MHz": 4.9}, "Ga": {"Vzz_1e21_V_per_m2": -4.08, "asymmetry": 0.0, "isotope": "69Ga", "quadrupole_coupling_size_MHz": 16.9, "highest_NQR_line_MHz": 8.43}, "Sn1": {"Vzz_1e21_V_per_m2": -17.3, "asymmetry": 0.0}, "Sn2": {"Vzz_1e21_V_per_m2": -18.0, "asymmetry": 0.0}, "Sn3": {"Vzz_1e21_V_per_m2": 8.67, "asymmetry": 0.27}}}, "ground_state": {"method": "r²SCAN", "program": "dft", "energy_above_hull_meV_per_atom": 34, "magnetic_order": "none"}, "notes_on_the_results": {"notes": ["By Löwdin's projections, Cu1's d orbitals hold 9.76 electrons, and dxy + dx²−y² − (dxz + dyz)/2 − dz² is +0.01, with z along the axis of Vzz; Cu2's d orbitals hold 9.74 electrons, and dxy + dx²−y² − (dxz + dyz)/2 − dz² is −0.01, with z along the axis of Vzz. These counts move charge from anions to cations, so they compare only between sites with like neighbours, and to about 0.03 electron. A positive imbalance makes Vzz more positive, but uneven p orbitals, which aren't counted, often outweigh it.", "At Sr, Ga, Sn1, Sn2 and Sn3, a coarser mesh of k-points may change the gradient by up to a quarter, or by 0.04 × 10²¹ V/m² where it is small."]}, "run_times": {"this_property": ["r²SCAN single point with electric field gradients (10 atoms, 1,620 k-points): 31 s on 16 vCPUs (AMD EPYC).", "r²SCAN single point with electric field gradients (10 atoms, 784 k-points): 60 s on 4 vCPUs (AMD EPYC).", "r²SCAN single point (10 atoms, 384 k-points): 48 s on 4 vCPUs (AMD EPYC).", "Together these used 15 vCPU-minutes."]}}